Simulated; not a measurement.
{"material": "ZrO2, as a (001) film at -2% biaxial strain", "series": ["Fluorite oxides, in a cell of 32 formula units, as a (001) film at -2% strain: the host changes", "ZrO2, in a cell of 32 formula units, as a (001) film: the strain changes", "ZrO2, in a cell of 32 formula units, as a film at -2% strain: the film's plane changes"], "method": "Plane-wave PAW DFT in our DFT code, with static nuclei, in a neutral periodic cell of 32 formula units, Zr32O64. Structures were searched with the learned potential PET-MAD, which also proposed the steps, and relaxed on r²SCAN+rVV10's forces at the k-point (¼, ¼, ¼). Values in r²SCAN, PBEsol and LDA are each relaxed again in that functional, on its own lattice, and HSE06's are single points on the r²SCAN+rVV10 structures. Energies, gaps and charges are taken on four k-points that include Γ, after a search for lower electronic states, which also tries spin in the main method, and in the others if the gap is narrow. A gap is between the last filled and the first empty level there, a defect's included. The smooth cutoff is centred at 570 eV, or 510 eV in HSE06. The film is a bulk cell with no surfaces, whose plane is held at this strain from the same composition's stress-free polar phase (positive is tensile). It can stretch and shear out of that plane. The polar phase's long axis is a, its polar and spacer layers alternate along b, and its polar axis is c. Space groups are those of the pure oxides. Each phase was tested for a plateau by relaxing its atoms further, towards 0.001 eV/Å, and then its cell if they moved, and any fall of over 0.5 meV per formula unit was kept. The RPA (with screening to 400 eV) and G₀W₀ are single points on r²SCAN's orbitals, with the r²SCAN+rVV10 structures folded back to their small cells (4×4×4 k-points for 12 atoms). VASP 6.6.1 repeated the r²SCAN+rVV10 points at (¼, ¼, ¼) and 600 eV. Coordinations are Hoppe's effective ones, with their weighted bond lengths. Each rival phase is clamped to the same plane, in the lowest of the orientations that fit it best. The polar phase has the film's named orientation, and is listed again in its own lowest one, which is the fair match for its rivals. Lattices are in the first one's axes. The other methods keep the main one's orientations, which needn't be their lowest, as the functionals differ in how far they favour a denser one. A phase that wasn't found may last in an orientation that fits less well. Two cells' levels are lined up by the mean electrostatic potential at their O atoms. There is no vibrational, surface or interface energy.", "known_errors": ["The checks against measurements give mean differences, for r²SCAN+rVV10 unless another method is named. Our marks were set beforehand. A value's is in brackets, and changes between compositions or stresses have to be within 50% of their size, with 80% going the right way.", "The polar phase's lattice constants, against measured ones of HfO2 with Ce, Y or Zr and of ZrO2: 0.6% off on 16 values (mark 1%). This met our marks.", "The HSE06 gap, against a film of Hf0.5Zr0.5O2: 6% too high on 1 value (mark 10%). This met our marks.", "The tetragonal phase's energy over the monoclinic's at 0 K, against the heats of that change in hot HfO2 and ZrO2: 28% too high on 2 values (mark 30%); the change is 98% off. This missed our marks.", "Whether the dopants with which one lab found a high remanent polarisation (Y, La, Sr, Ba, Nd, Sm and Er) favour polar over monoclinic HfO2, at 6.25%, more than those with a low one (Al, Ga, In, Mg, Co and Ni): 42 of 42 pairs go the right way. This met our marks. The order within either group wasn't tested.", "Which way HfO2's phases move with more Y, Sr, Ba, Mg or Ce, against experiment: 5 of 6 go the right way. This met our marks. The wrong one is Mg's.", "Other dopants weren't checked, nor the effects of vacancies or strain.", "VASP's r²SCAN+rVV10 differs by 6% on 23 energies (of 36 meV per formula unit on average).", "In undoped crystals, on 33 energies (of 47 meV per formula unit on average), the differences from the RPA are 6% for r²SCAN+rVV10, 33% for r²SCAN, 13% for PBEsol, 35% for LDA and 50% for HSE06.", "A doped cell's stress-free phases are searched twice, the second time harder. So a lower form may remain.", "Another quasi-random arrangement of the dopants changed 84 energies between phases by 24% on average, and 28 meV per formula unit at most."], "energy_over_the_polar_phase_meV_per_formula_unit": {"monoclinic (P2₁/c)": {"r²SCAN+rVV10": -26.5, "r²SCAN": -41.6, "PBEsol": -42.6, "LDA": -28.9, "HSE06": -49.4, "r²SCAN+rVV10 in VASP": -26.8, "RPA@r²SCAN": -27.8, "methods_agree_on_the_sign": "yes"}, "antipolar orthorhombic (Pbca)": {"r²SCAN+rVV10": -43.2, "r²SCAN": -37.9, "PBEsol": -39.1, "LDA": -43.2, "HSE06": -32.7, "r²SCAN+rVV10 in VASP": -44.8, "methods_agree_on_the_sign": "yes"}, "tetragonal (P4₂/nmc)": {"r²SCAN+rVV10": 18.0, "r²SCAN": 23.3, "PBEsol": 15.4, "LDA": -4.6, "HSE06": 22.2, "r²SCAN+rVV10 in VASP": 17.3, "RPA@r²SCAN": 14.2, "methods_agree_on_the_sign": "no"}, "best-oriented polar": {"r²SCAN+rVV10": -23.3, "r²SCAN": -21.9, "PBEsol": -22.2, "LDA": -24.1, "HSE06": -19.8, "r²SCAN+rVV10 in VASP": -24.9, "RPA@r²SCAN": -14.3, "methods_agree_on_the_sign": "yes"}}, "lowest_of_these": {"r²SCAN+rVV10": "antipolar", "r²SCAN": "monoclinic", "PBEsol": "monoclinic", "LDA": "antipolar", "HSE06": "monoclinic", "r²SCAN+rVV10 in VASP": "antipolar"}, "changes": {"from": "ZrO2, as a (001) film at 0% biaxial strain", "the monoclinic (P2₁/c) phase's energy over that of the polar phase in the film's named orientation, in meV per formula unit": {"r²SCAN+rVV10": 3.8, "r²SCAN": 2.1, "PBEsol": 4.9, "LDA": 6.7, "HSE06": 3.3, "RPA@r²SCAN": 6.3, "methods_agree_on_the_sign": "yes"}, "the antipolar orthorhombic (Pbca) phase's energy over that of the polar phase in the film's named orientation, in meV per formula unit": {"r²SCAN+rVV10": -30.0, "r²SCAN": -29.0, "PBEsol": -28.5, "LDA": -30.2, "HSE06": -26.3, "methods_agree_on_the_sign": "yes"}, "the tetragonal (P4₂/nmc) phase's energy over that of the polar phase in the film's named orientation, in meV per formula unit": {"r²SCAN+rVV10": -14.5, "r²SCAN": -11.2, "PBEsol": -17.5, "LDA": -27.3, "HSE06": -14.8, "RPA@r²SCAN": -21.0, "methods_agree_on_the_sign": "yes"}, "the best-oriented polar phase's energy over that of the polar phase in the film's named orientation, in meV per formula unit": {"r²SCAN+rVV10": -23.3, "r²SCAN": -21.9, "PBEsol": -22.2, "LDA": -24.1, "HSE06": -19.8, "RPA@r²SCAN": -14.3, "methods_agree_on_the_sign": "yes"}, "the polar phase's gap, in eV": {"r²SCAN+rVV10": -0.03, "r²SCAN": -0.03, "PBEsol": -0.05, "LDA": -0.04, "HSE06": -0.03, "G₀W₀@r²SCAN": 0.02, "methods_agree_on_the_sign": "too close to tell"}, "the polar phase's last filled and first empty levels, in eV": {"HSE06": [0.01, -0.01]}}, "phases": {"polar orthorhombic (Pca2₁)": {"search": "PET-MAD relaxed 1 start, of which 1 kept this phase, and r²SCAN+rVV10 refined 1.", "r²SCAN+rVV10": {"a_b_c_A": [5.165, 4.96, 5.152], "volume_per_cation_site_A3": 33.0, "by_element": {"Zr": {"coordination": 6.8, "bond_A": 2.131, "bader_charge_e": 2.69}, "O": {"coordination": 3.4, "bond_A": 2.129, "bader_charge_e": -1.34}}, "mean_anion_shifts_from_fluorite_A": {"tetragonal_along_a": 0.345, "polar_along_c": 0.306, "antipolar_along_c": 0.301}, "mean_stress_in_the_plane_GPa": -9.9}, "r²SCAN": {"a_b_c_A": [5.18, 4.97, 5.164]}, "PBEsol": {"a_b_c_A": [5.152, 4.95, 5.141]}, "LDA": {"a_b_c_A": [5.109, 4.916, 5.105]}, "gap_eV": {"r²SCAN+rVV10": 4.37, "r²SCAN": 4.37, "PBEsol": 3.82, "LDA": 3.86, "HSE06": 5.49, "G₀W₀@r²SCAN": 5.78}}, "monoclinic (P2₁/c)": {"search": "PET-MAD relaxed 4 starts, of which 4 kept this phase, and r²SCAN+rVV10 refined 2.", "r²SCAN+rVV10": {"a_b_c_A": [5.165, 4.96, 5.359], "angles_deg": [82.2, 90.0, 90.0], "volume_per_cation_site_A3": 34.0, "by_element": {"Zr": {"coordination": 6.7, "bond_A": 2.124, "bader_charge_e": 2.68}, "O": {"coordination": 3.4, "bond_A": 2.123, "bader_charge_e": -1.34}}, "mean_stress_in_the_plane_GPa": -9.6}, "r²SCAN": {"a_b_c_A": [5.18, 4.97, 5.398], "angles_deg": [82.0, 90.0, 90.0]}, "PBEsol": {"a_b_c_A": [5.152, 4.95, 5.371], "angles_deg": [81.7, 90.0, 90.0]}, "LDA": {"a_b_c_A": [5.109, 4.916, 5.32], "angles_deg": [81.8, 90.0, 90.0]}, "gap_eV": {"r²SCAN+rVV10": 4.27, "r²SCAN": 4.22, "PBEsol": 3.63, "LDA": 3.65, "HSE06": 5.34}, "last_filled_and_first_empty_levels'_shifts_from_the_polar_phase_eV": {"HSE06": [-0.12, -0.27]}}, "antipolar orthorhombic (Pbca)": {"search": "PET-MAD relaxed 3 starts, of which 3 kept this phase, and r²SCAN+rVV10 refined 1.", "r²SCAN+rVV10": {"a_b_c_A": [5.165, 4.96, 5.265], "volume_per_cation_site_A3": 33.72, "by_element": {"Zr": {"coordination": 6.8, "bond_A": 2.15, "bader_charge_e": 2.69}, "O": {"coordination": 3.4, "bond_A": 2.148, "bader_charge_e": -1.34}}, "mean_stress_in_the_plane_GPa": 0.6}, "r²SCAN": {"a_b_c_A": [5.18, 4.97, 5.275]}, "PBEsol": {"a_b_c_A": [5.152, 4.95, 5.253]}, "LDA": {"a_b_c_A": [5.109, 4.916, 5.215]}, "gap_eV": {"r²SCAN+rVV10": 4.3, "r²SCAN": 4.3, "PBEsol": 3.76, "LDA": 3.78, "HSE06": 5.43}, "last_filled_and_first_empty_levels'_shifts_from_the_polar_phase_eV": {"HSE06": [-0.13, -0.19]}}, "tetragonal (P4₂/nmc)": {"search": "PET-MAD relaxed 2 starts, of which 2 kept this phase, and r²SCAN+rVV10 refined 2.", "r²SCAN+rVV10": {"a_b_c_A": [5.165, 4.96, 5.121], "volume_per_cation_site_A3": 32.8, "by_element": {"Zr": {"coordination": 6.9, "bond_A": 2.149, "bader_charge_e": 2.7}, "O": {"coordination": 3.4, "bond_A": 2.149, "bader_charge_e": -1.35}}, "mean_stress_in_the_plane_GPa": -7.9}, "r²SCAN": {"a_b_c_A": [5.18, 4.97, 5.133]}, "PBEsol": {"a_b_c_A": [5.152, 4.95, 5.106]}, "LDA": {"a_b_c_A": [5.109, 4.916, 5.064]}, "gap_eV": {"r²SCAN+rVV10": 4.56, "r²SCAN": 4.58, "PBEsol": 3.98, "LDA": 3.94, "HSE06": 5.67}, "last_filled_and_first_empty_levels'_shifts_from_the_polar_phase_eV": {"HSE06": [-0.16, 0.02]}}, "best-oriented polar": {"search": "PET-MAD relaxed 2 starts, of which 2 kept this phase, and r²SCAN+rVV10 refined 2.", "r²SCAN+rVV10": {"a_b_c_A": [5.165, 4.96, 5.288], "volume_per_cation_site_A3": 33.87, "by_element": {"Zr": {"coordination": 6.7, "bond_A": 2.146, "bader_charge_e": 2.69}, "O": {"coordination": 3.4, "bond_A": 2.144, "bader_charge_e": -1.34}}, "mean_stress_in_the_plane_GPa": -0.6}, "r²SCAN": {"a_b_c_A": [5.18, 4.97, 5.304]}, "PBEsol": {"a_b_c_A": [5.152, 4.95, 5.274]}, "LDA": {"a_b_c_A": [5.109, 4.916, 5.232]}, "gap_eV": {"r²SCAN+rVV10": 4.3, "r²SCAN": 4.3, "PBEsol": 3.76, "LDA": 3.79, "HSE06": 5.41}, "last_filled_and_first_empty_levels'_shifts_from_the_polar_phase_eV": {"HSE06": [-0.03, -0.11]}}, "non-polar orthorhombic (Pbcn)": {"not_found": "It wasn't found without stress, so it wasn't tried as a film."}}, "r²SCAN+rVV10_structure_of_the_polar_phase": {"cell_A": [[10.331, 0.0, 0.0], [0.0, 9.919, 0.0], [-0.001, -0.002, 10.304]], "fractional_positions": {"Zr": "0.0159 0.0095 0.0000; 0.0159 0.0095 0.5000; 0.9841 0.2405 0.2500; 0.9841 0.2405 0.7500; 0.0159 0.5095 0.0000; 0.0159 0.5095 0.5000; 0.9841 0.7405 0.2500; 0.9841 0.7405 0.7500; 0.2341 0.0095 0.2500; 0.2341 0.0095 0.7500; 0.2659 0.2405 0.0000; 0.2659 0.2405 0.5000; 0.2341 0.5095 0.2500; 0.2341 0.5095 0.7500; 0.2659 0.7405 0.0000; 0.2659 0.7405 0.5000; 0.5159 0.0095 0.0000; 0.5159 0.0095 0.5000; 0.4841 0.2405 0.2500; 0.4841 0.2405 0.7500; 0.5159 0.5095 0.0000; 0.5159 0.5095 0.5000; 0.4841 0.7405 0.2500; 0.4841 0.7405 0.7500; 0.7341 0.0095 0.2500; 0.7341 0.0095 0.7500; 0.7659 0.2405 0.0000; 0.7659 0.2405 0.5000; 0.7341 0.5095 0.2500; 0.7341 0.5095 0.7500; 0.7659 0.7405 0.0000; 0.7659 0.7405 0.5000", "O": "0.1311 0.1468 0.1255; 0.1189 0.1468 0.3755; 0.1311 0.1468 0.6255; 0.1189 0.1468 0.8755; 0.0643 0.4127 0.1838; 0.1856 0.4127 0.4339; 0.0643 0.4127 0.6838; 0.1856 0.4127 0.9339; 0.1311 0.6468 0.1255; 0.1189 0.6468 0.3755; 0.1311 0.6468 0.6255; 0.1189 0.6468 0.8755; 0.0643 0.9127 0.1838; 0.1856 0.9127 0.4339; 0.0643 0.9127 0.6838; 0.1856 0.9127 0.9339; 0.3811 0.1032 0.1254; 0.3689 0.1032 0.3754; 0.3810 0.1032 0.6254; 0.3689 0.1032 0.8754; 0.3143 0.3373 0.1840; 0.4357 0.3373 0.4339; 0.3143 0.3373 0.6840; 0.4357 0.3373 0.9339; 0.3811 0.6032 0.1254; 0.3689 0.6032 0.3754; 0.3810 0.6032 0.6254; 0.3689 0.6032 0.8754; 0.3143 0.8373 0.1840; 0.4357 0.8373 0.4339; 0.3143 0.8373 0.6840; 0.4357 0.8373 0.9339; 0.6311 0.1468 0.1255; 0.6189 0.1468 0.3755; 0.6311 0.1468 0.6255; 0.6189 0.1468 0.8755; 0.5643 0.4127 0.1838; 0.6856 0.4127 0.4339; 0.5643 0.4127 0.6838; 0.6856 0.4127 0.9339; 0.6311 0.6468 0.1255; 0.6189 0.6468 0.3755; 0.6311 0.6468 0.6255; 0.6189 0.6468 0.8755; 0.5643 0.9127 0.1838; 0.6856 0.9127 0.4339; 0.5643 0.9127 0.6838; 0.6856 0.9127 0.9339; 0.8810 0.1032 0.1254; 0.8689 0.1032 0.3754; 0.8810 0.1032 0.6254; 0.8689 0.1032 0.8754; 0.8143 0.3373 0.1840; 0.9357 0.3373 0.4339; 0.8143 0.3373 0.6840; 0.9357 0.3373 0.9339; 0.8810 0.6032 0.1254; 0.8689 0.6032 0.3754; 0.8810 0.6032 0.6254; 0.8689 0.6032 0.8754; 0.8143 0.8373 0.1840; 0.9357 0.8373 0.4339; 0.8143 0.8373 0.6840; 0.9357 0.8373 0.9339"}}, "run_times": ["one phase's search with PET-MAD, and its r²SCAN+rVV10 relaxations in our DFT code, 5 runs (96 atoms): 53 to 155 s each on 4 vCPUs (AMD EPYC).", "tighter r²SCAN+rVV10 relaxations of the phases in our DFT code, 6 runs (96 atoms): 34 to 56 s each on 8 vCPUs (AMD EPYC).", "one phase's r²SCAN+rVV10 relaxations in our DFT code as a clamped film, with starts and steps from PET-MAD, 5 runs (96 atoms): 44 to 89 s each on 16 vCPUs (AMD EPYC).", "r²SCAN+rVV10 single points in our DFT code, with a search for lower electronic states and Bader charges (96 atoms): 479 s on 16 vCPUs (AMD EPYC).", "the phases, bands and saddle relaxed again in r²SCAN, in our DFT code, with steps from PET-MAD (96 atoms): 610 s on 16 vCPUs (AMD EPYC).", "tighter r²SCAN relaxations of the phases in our DFT code (96 atoms): 214 s on 8 vCPUs (AMD EPYC).", "r²SCAN single points in our DFT code, with a search for lower electronic states (96 atoms): 202 s on 16 vCPUs (AMD EPYC).", "the phases, bands and saddle relaxed again in PBEsol, in our DFT code, with steps from PET-MAD (96 atoms): 384 s on 16 vCPUs (AMD EPYC).", "tighter PBEsol relaxations of the phases in our DFT code (96 atoms): 107 s on 8 vCPUs (AMD EPYC).", "PBEsol single points in our DFT code, with a search for lower electronic states (96 atoms): 58 s on 16 vCPUs (AMD EPYC).", "the phases, bands and saddle relaxed again in LDA, in our DFT code, with steps from PET-MAD (96 atoms): 554 s on 16 vCPUs (AMD EPYC).", "tighter LDA relaxations of the phases in our DFT code (96 atoms): 231 s on 8 vCPUs (AMD EPYC).", "LDA single points in our DFT code, with a search for lower electronic states (96 atoms): 51 s on 16 vCPUs (AMD EPYC).", "HSE06 single points in our DFT code, with a search for lower electronic states (96 atoms): 57 s on one H100.", "single point with r²SCAN, then the RPA, in our DFT code, 2 runs (12 atoms): 16 to 17 s each on one H100.", "single point with r²SCAN, then the RPA, in our DFT code, 5 runs (12 atoms): 16 to 23 s each on one H200.", "single point with r²SCAN, then GW, in our DFT code (12 atoms): 12 s on one H100."]}